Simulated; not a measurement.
{"formula": "Sc12Co6Te", "space_group": "Im-3", "property": "plasma frequency and Fermi velocity", "method": {"name": "r²SCAN", "program": "The DFT code and BoltzTraP2 26.3.1", "known_error": "In our tests on 28 metals, its plasma frequencies missed the measured ones by 13% in the median and were mostly too high, most of all in the magnets Fe and FeSn, at 1.7 and 2.6 times the measured."}, "notes": ["BoltzTraP2 interpolated the bands from 98 irreducible k-points. The sums over the Fermi surface are at 300 K, without spin–orbit coupling. The plasma frequency is Drude's, unscreened. All electrons are taken to have one mean free path λ, which isn't calculated. Correlations that make electrons heavier are left out.", "These are the figures of the magnetic order that is given, and can change much with that order.", "The remaining notes are on the crystal's structure and ground state.", "r²SCAN can give a metal moments that are too large, or that the real one lacks, and can choose the wrong order."], "structure": {"cell": {"a": 9.003}, "sites": [["Sc", "24g", 0, 0.2012, 0.3007], ["Co", "12e", 0.1192, 0, 0.5], ["Te", "2a", 0, 0, 0]], "relaxed_in": "r²SCAN", "starting_structure": "a calculated one from the Alexandria database"}, "values": {"plasma_frequency_eV": 2.01, "rms_fermi_velocity_1e5_m_per_s": 2.27, "resistivity_times_mean_free_path_1e-16_ohm_m2": 31.6, "spin_polarisation_of_current_percent": -18}, "ground_state": {"method": "r²SCAN", "program": "dft", "energy_above_hull_meV_per_atom": 53, "magnetic_order": "ferromagnetic"}, "notes_on_the_results": {"notes": ["The mean plasma frequency is 1.29 eV for the majority spin and 1.54 eV for the minority spin, which add in squares. In these sums the two spins have 0.41 and 0.16 states per eV and atom, with root-mean-square velocities of 1.72 and 3.29 × 10⁵ m/s. With one relaxation time, the current's spin polarisation is 18%, in favour of the minority spin."]}, "run_times": {"this_property": ["r²SCAN single point with band energies, 5 runs (19 atoms, 256 k-points, spin-polarised): from 38 s (bands at 18 k-points) to 2.5 min (bands at 320 k-points) on 16 vCPUs, summing to 7.0 min.", "BoltzTraP2, band interpolation and Boltzmann transport, 3 runs (19 atoms, 19 bands): from 6 s (18 irreducible k-points) to 6 s (98 irreducible k-points) on 4 vCPUs (Intel Xeon), summing to 18 s.", "Together these used 1.9 vCPU-hours."]}}